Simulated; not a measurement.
{"property": "adsorption energy", "adsorbate": "BCl3", "adsorbate_name": "boron trichloride", "adsorbate_formula": "BCl3", "surface": "θ-TaN(0001), with a full layer of NH in the places of the next N", "series": ["Adsorption of chlorinating gases on θ-TaN(0001), with a full layer of NH in the places of the next N, changing the gas", "Adsorption of BCl3 on NHx-ended nitrides, changing the nitride"], "definition": "The energy of the slab with one adsorbate, less those of the relaxed clean slab and the free adsorbate, so that a negative one means binding. It has no zero-point, thermal or spin–orbit term.", "method": "Plane-wave PAW DFT, with a dipole correction and Gaussian smearing of 0.2 eV, extrapolated to none. r²SCAN+rVV10 relaxed the slabs at a cutoff of 570 eV with a shifted 2×2 mesh, and their energies are single points with a shifted 3×3 mesh. rev-vdW-DF2 and vdW-DF2 each relaxed the lowest structure and its references again, with no search of its own (so a looser form may be lower in it) and with the slab scaled to its own lattice, at 510 eV (570 for vdW-DF2). The free adsorbate is in a box, at Γ with 0.01 eV of smearing. The DFT code's cutoffs are the middle of a smooth edge, and its single points have its search for lower electronic states. The slab's runs have no spin.", "slab": "The slab was cut from the bulk crystal, with 7 atomic layers, and Ta outermost on both sides. The lowest 3 are held at the bulk's places. Its cell has 48 Ta, 48 N and 12 H, and one adsorbate on one side, which is 1.12 per nm².", "search": "The learned potential PET-MAD with D3 and another learned potential proposed poses from 208 starts and 48 further moves. DFT took a few steps in 7 trials, and went on to relax 3. The search was for the whole molecule, and didn't look for its reactions, whose products may lie much lower. Starts were put in contact, so a barrier may lie between the gas and a structure here.", "known_errors": "This sort of face wasn't checked against measurements. On others r²SCAN+rVV10 mostly bound small adsorbates too strongly, with mean errors of 23% for atoms, radicals and CO on bare metals, 31% for other molecules there and 41% on bare conducting compounds. Against the RPA on its own structures, on Cu, Ru, Mo and TiN, r²SCAN+rVV10 bound molecules more strongly by 0.42 eV on average (44%, in 38 cases), and atoms and radicals by 0.45 eV (12%, in 17). rev-vdW-DF2 did so by 21% and 13%. In 70 random cases, two searches that were at least as thorough as this one differed by over 0.05 eV in five (by up to 1.2 eV, or about 50%), and in a sixth only one of them found a minimum with the molecule whole. So a lower structure is missed in a few per cent or more. In 25 cases, 1.3 to 2 times the area moved the energy by 0.02 eV on average (1%), and 0.19 at most. On ten metallic faces two more held layers moved CO's and O's energies by 0.06 eV on average (2%), and by 0.13 at most.", "notes": ["θ-TaN has the structure of WC, and isn't the usual hexagonal phase, ε. Barrier films are mostly cubic or amorphous. The full, ordered layer is an idealised ending."], "adsorption_energy_eV": {"r²SCAN+rVV10": -0.95, "rev-vdW-DF2": -0.83, "vdW-DF2": -0.3}, "agreement": "The 3 functionals agree on the sign. They span 0.65 eV, or 68% of r²SCAN+rVV10's value.", "in_r²SCAN+rVV10": {"geometry": {"about": "A bond here is a distance within 0.4 Å of the sum of two covalent radii, or 0.3 Å with H.", "binding": "Its B is bonded to 1 N of the surface. It accepts 6 hydrogen bonds. Within the slab 1 N–H bond opened and 1 N–H bond formed.", "bonds_to_the_surface": {"adsorbate B (which had bonds to 3 Cl) to surface N (which had bonds to 1 H and 3 Ta)": {"ang": [1.49], "bond_index_ICOBI": [1.07]}}, "hydrogen_bonds_ang": [{"surface N–H···Cl": 1.99}, {"surface N–H···Cl": 2.18}, {"surface N–H···Cl": 2.24}, {"surface N–H···Cl": 2.25}, {"surface N–H···Cl": 2.26}, {"surface N–H···Cl": 2.26}], "height_of_its_lowest_B_over_the_outermost_N_ang": 1.65, "its_most_changed_bonds_free_and_adsorbed_ang": {"B–Cl": [[1.739, 1.974], [1.739, 1.924], [1.739, 1.916]]}, "angles_free_and_adsorbed_deg": {"at its bonded B": [[120.0, 120.0, 120.0], [99.1, 100.6, 101.8]]}, "largest_move_in_the_slab_but_for_H_ang": {"N": 0.19}, "shortest_distance_to_its_periodic_images_ang": 7.61}, "parts_of_the_energy_eV": {"straining_the_slab": 1.89, "straining_the_adsorbate": 3.36, "joining_the_two_in_those_shapes": -6.19}, "rVV10's_term_within_the_whole_eV": -0.48, "bader_charges_e": {"net_on_the_adsorbate's_atoms": 0.0, "at_its_closest_bonds_before_and_after": {"adsorbate B (which had bonds to 3 Cl)": [2.12, 2.08], "surface N (which had bonds to 1 H and 3 Ta)": [-1.43, -1.82]}}, "dipole_of_the_free_adsorbate_debye": 0.0, "work_function_clean_and_covered_eV": [2.97, 5.35], "vibrations": {"about": "Harmonic and unscaled. The slab is fixed but for atoms bonded to the adsorbate (unless 6.5 or more times as heavy as their partner), so some modes are partly the slab's. The zero-point change is with all of it fixed. The adsorbed list has only modes with over 12% of their kinetic energy on the adsorbate. Modes against the surface are rough, and those under 100 cm⁻¹ aren't listed.", "free_per_cm": [956, 953, 471, 455, 254, 254], "adsorbed_per_cm": [966, 620, 605, 572, 467, 447, 324, 250, 244, 205, 196, 192, 100], "change_of_zero_point_energy_on_adsorption_eV": 0.02}, "other_relaxed_structures": [{"binding": "Its B is bonded to 1 N of the surface. It accepts 6 hydrogen bonds. Within the slab 1 Ta–H bond formed.", "closest_bonds": ["adsorbate B (which had bonds to 3 Cl) to surface N (which had bonds to 1 H and 3 Ta), 1.56 Å"], "energy_from_the_same_zero_eV": -0.78}, {"binding": "No atom of it is within bonding distance of the surface, and it has no ordinary hydrogen bond.", "energy_from_the_same_zero_eV": -0.42}], "structure": {"about": "In Å, from the slab's nearest atom, with z along the outward normal.", "cell_ang": [[10.15, 0.0, 0.0], [-5.075, 8.79, 0.0], [0.0, 0.0, 32.0]], "adsorbate": ["B -0.04 -0.02 1.49", "Cl 0.89 -1.45 2.38", "Cl -1.75 -0.07 2.36", "Cl 0.74 1.54 2.41"], "nearest_atoms_of_the_slab": ["N 0.00 0.00 0.00", "H 1.88 1.70 0.78", "H -2.51 -1.40 0.81", "H 2.50 -1.51 0.83", "H 0.00 2.95 0.82", "H 0.08 -2.87 0.82", "H -2.50 1.41 0.82", "N 2.52 1.42 0.01", "N -2.54 -1.47 -0.20", "N 0.02 2.97 -0.19", "N 2.58 -1.48 -0.19", "N -2.53 1.49 -0.19", "N 0.02 -2.94 -0.19", "H 3.34 1.16 0.57", "Ta -0.82 -1.45 -1.37", "Ta -0.80 1.46 -1.37", "Ta 1.69 -0.01 -1.37", "H -4.92 -0.04 0.83", "H 2.57 -4.36 0.83", "H 2.56 4.44 0.83"]}}, "as_the_other_functionals_relaxed_it": {"rev-vdW-DF2": {"lattice_longer_by_percent": 0.3, "binding": "Its B is bonded to 1 N of the surface. It accepts 6 hydrogen bonds. Within the slab 1 N–H bond opened and 1 Ta–H and 1 N–H bonds formed.", "bond_from_its_B_to_N_ang": 1.5}, "vdW-DF2": {"lattice_longer_by_percent": 2.7, "binding": "Its B is bonded to 1 N of the surface. It accepts 5 hydrogen bonds. Within the slab 1 N–H bond opened and 1 N–H bond formed.", "bond_from_its_B_to_N_ang": 1.51}}, "orbital_levels_from_the_vacuum_eV": {"about": "An empty level within 1.2 eV of the vacuum is left out.", "r²SCAN+rVV10": {"free_adsorbate": {"highest_filled": -8.0, "lowest_empty": -2.4}}}, "runs_below": "They are those on the slab with its adsorbate, and any that ran out of memory. The references' had like inputs, and are left out with their warnings. The first steps were stopped after six on purpose, which the DFT code can call a failure.", "run_times": ["relaxations with a learned potential, and not DFT (112 atoms): 25 s on one shared H100.", "search for poses with the learned potential PET-MAD-S 1.6.0 and D3 (112 atoms): 955 s on 16 vCPUs (AMD EPYC).", "r²SCAN+rVV10 first steps from several poses in the DFT code, 2 runs (112 atoms): 805 to 1,497 s each on 8 vCPUs (AMD EPYC).", "r²SCAN+rVV10 forces at displaced structures, for vibrations, in the DFT code (112 atoms): 3,917 s on 8 vCPUs (AMD EPYC).", "run in the DFT code that needed more memory, 2 runs: 1,282 to 1,372 s each on 8 vCPUs (AMD EPYC).", "r²SCAN+rVV10 single point (112 atoms): 784 s on 16 vCPUs (AMD EPYC).", "r²SCAN+rVV10 single point, 2 runs (112 atoms): 946 to 1,041 s each on 8 vCPUs (AMD EPYC).", "rev-vdW-DF2 relaxation (112 atoms): 253 s on 8 vCPUs (AMD EPYC).", "rev-vdW-DF2 single point (112 atoms): 225 s on 8 vCPUs (AMD EPYC).", "vdW-DF2 relaxation (112 atoms): 828 s on 8 vCPUs (AMD EPYC).", "vdW-DF2 single point (112 atoms): 277 s on 8 vCPUs (AMD EPYC)."]}